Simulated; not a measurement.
{"formula": "Li2ZrO3", "space_group": "C2/c", "property": "Seebeck coefficient against doping and temperature", "of": {"carriers": "electrons"}, "method": {"name": "Boltzmann equation at a constant relaxation time, on HSE06's bands with spin–orbit coupling, as our own script fitted them to its levels and r²SCAN's", "program": "The DFT code and BoltzTraP2 26.3.1", "known_error": "In our only tests with gaps over 1 eV in r²SCAN, on three oxides and TiCoSb, whose gaps reach 2.2 eV, it fell short of all 14 measured coefficients, typically by a third."}, "notes": ["BoltzTraP2 interpolated the bands from 383 k-points that symmetry leaves distinct, and misses further points near the edges by about 1 meV.", "Each mass is that of one parabolic band with as many electrons and the same conductivity or Seebeck coefficient.", "The values without an axis are for grains of all orientations side by side. In so low a symmetry the axes are the conductivity's principal ones, which are found anew at each doping and temperature.", "While one sign of carrier conducts, the coefficient depends on how the relaxation time changes with energy, and not on its length. The second set of values has scattering in proportion to the density of states, which in doped crystals missed measurements by more, nearly always falling short, and sometimes had the wrong sign.", "Doping only moves the Fermi level in the static crystal's bands, which is crude at 10²¹ per cm³. Phonon drag and polarons are left out, and whether the crystal can be so doped or so heated isn't calculated.", "The remaining notes are on the crystal's structure and ground state.", "The gap in r²SCAN is typically 20 to 30% too narrow, by our tests."], "structure": {"cell": {"a": 5.371, "b": 9.034, "c": 5.397, "beta": 112.03}, "sites": [["Li", "4e", 0, 0.2413, 0.25], ["Li", "4e", 0, 0.925, 0.25], ["Zr", "4e", 0, 0.5913, 0.25], ["O", "4c", 0.25, 0.25, 0], ["O", "8f", 0.2309, 0.4243, 0.5127]], "relaxed_in": "r²SCAN", "starting_structure": "a calculated one from the Materials Project"}, "values": {"net_doping_per_cm3": [1e+18, 1e+19, 1e+20, 1e+21], "seebeck_coefficient_microvolt_per_K": {"300 K": [-477, -282, -114, -54], "600 K": [-586, -389, -208, -95], "900 K": [-663, -466, -277, -129]}, "seebeck_coefficient_with_scattering_by_density_of_states_microvolt_per_K": {"300 K": [-425, -233, -74, -11], "600 K": [-512, -315, -130, -22], "900 K": [-568, -371, -180, -45]}, "seebeck_coefficient_by_axis_microvolt_per_K": {"best conducting": {"300 K": [-478, -283, -114, -52], "600 K": [-584, -388, -206, -94], "900 K": [-661, -464, -275, -129]}, "second": {"300 K": [-476, -282, -113, -51], "600 K": [-582, -386, -204, -90], "900 K": [-657, -460, -271, -122]}, "third": {"300 K": [-476, -282, -116, -65], "600 K": [-602, -406, -229, -108], "900 K": [-688, -491, -302, -142]}}, "conductivity_over_relaxation_time_1e18_per_ohm_m_s": {"300 K": [0.038, 0.38, 3.7, 30], "600 K": [0.036, 0.36, 3.5, 29], "900 K": [0.032, 0.32, 3.2, 27]}, "conductivity_over_relaxation_time_by_axis_1e18_per_ohm_m_s": {"best conducting": {"300 K": [0.056, 0.56, 5.5, 43], "600 K": [0.053, 0.53, 5.1, 41], "900 K": [0.048, 0.48, 4.6, 39]}, "second": {"300 K": [0.045, 0.45, 4.3, 34], "600 K": [0.042, 0.42, 4.0, 32], "900 K": [0.037, 0.37, 3.6, 29]}, "third": {"300 K": [0.012, 0.12, 1.2, 14], "600 K": [0.012, 0.12, 1.2, 13], "900 K": [0.012, 0.12, 1.2, 12]}}, "fermi_level_above_the_conduction_band_bottom_eV": {"300 K": [-0.08, -0.02, 0.08, 0.29], "600 K": [-0.21, -0.09, 0.05, 0.27], "900 K": [-0.38, -0.2, -0.01, 0.25]}, "conductivity_mass_in_electron_masses": {"300 K": [0.75, 0.75, 0.77, 0.93], "600 K": [0.79, 0.79, 0.81, 0.98], "900 K": [0.87, 0.87, 0.89, 1.1]}, "seebeck_mass_in_electron_masses": {"300 K": [0.88, 0.88, 0.91, 1.8], "600 K": [1.0, 1.0, 1.1, 1.7], "900 K": [1.2, 1.2, 1.3, 1.6]}, "highest_power_factor_over_relaxation_time_1e10_W_per_m_K2_s": {"300 K": 8.9, "600 K": 26, "900 K": 44}, "doping_at_that_power_factor_per_cm3": {"300 K": 9e+20, "600 K": 9e+20, "900 K": 1e+21}, "seebeck_coefficient_at_that_power_factor_microvolt_per_K": {"300 K": -57, "600 K": -100, "900 K": -131}, "with_a_coefficient_of_at_least_100_microvolt_per_K": {"highest_power_factor_over_relaxation_time_1e10_W_per_m_K2_s": {"300 K": 4.8}, "doping_at_that_power_factor_per_cm3": {"300 K": 9e+19}, "seebeck_coefficient_at_that_power_factor_microvolt_per_K": {"300 K": -119}}, "gap_of_these_bands_eV": 5.52}, "ground_state": {"method": "r²SCAN", "program": "dft", "energy_above_hull_meV_per_atom": 0, "magnetic_order": "none"}, "notes_on_the_results": {"notes": ["The bands are r²SCAN's, corrected by a fit to HSE06's own levels at 63 k-points. Near the edges the fit misses a point that is left out of it by about 2 meV, on average.", "The bands have a gap of 5.52 eV, against a gap of 4.47 eV in r²SCAN with spin–orbit coupling.", "Within 0.3 eV of their bottom, the conduction bands have minima at the zone-boundary point k = (0, 1, 0) (one valley) and at the zone-boundary point k = (0.5, 0.5, −0.5) (2 valleys, 0.20 eV higher). Here k is in the reciprocal axes of the conventional cell. Valleys with a barrier of under 15 meV between them count as one.", "The highest power factor is sought among the dopings of 10¹⁷ to 10²¹ per cm³ that give the coefficient the carriers' own sign, and leave the Fermi level within 0.5 eV of the gap. At 300 K its coefficient is under 100 μV/K in size, so the carriers' own conduction of heat would leave a poor thermoelectric."]}, "run_times": {"this_property": ["r²SCAN+SOC single point with band energies, 7 runs (12 atoms, 84 k-points): from 7 s (bands at 10 k-points) to 16 s (bands at 123 k-points) on 16 vCPUs (AMD EPYC), summing to 76 s.", "Gaussian-process model of a hybrid's correction to the bands, 3 runs: 2 to 3 s each on 4 vCPUs (Intel Xeon), summing to 8 s.", "HSE06+SOC single point with band energies, 2 runs (12 atoms, 36 k-points, light settings): 37 s (bands at 20 k-points) and 43 s (bands at 28 k-points) on 16 vCPUs (AMD EPYC).", "BoltzTraP2, band interpolation and Boltzmann transport (12 atoms, 11 bands, 383 irreducible k-points): 9 s on 4 vCPUs (Intel Xeon).", "BoltzTraP2, band interpolation and search for valleys (12 atoms, 11 bands, 383 irreducible k-points): 4 s on 4 vCPUs (Intel Xeon).", "Together these used 43 vCPU-minutes."]}}